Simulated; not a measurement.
{"material": "amorphous Al₆₂La₃₈ oxide", "family": "silicate glasses and oxynitrides", "design": {"base": "Al", "second": "La", "second_percent": 38, "third": null, "third_percent": 0, "fourth": null, "fourth_percent": 0, "nitrogen": 0}, "nominal_atomic_percent": {"Al": 24.8, "La": 15.2, "O": 60.0}, "method": "One cell of this glass, which learned potentials quenched from the melt and DFT then relaxed. One cell's values scatter about the glass's. Springs kept the hot anions from pairing. So fast a quench leaves more disorder than a real glass has, and the composition may really crystallise or unmix. VASP then calculated the cells in r²SCAN+rVV10 at one k-point, without spin. A cell counts as relaxed if no force is over 0.15 eV/Å. A learned potential proposes how the ions follow a strain or a field, and directions in which it slides are pinned. That can leave one cell's modulus a fifth too high. The moduli are Voigt's averages, an upper bound. Neighbours are counted within 1.32 times the cation's usual distance to its three nearest anions, and their means are over the cations. The mean bond length averages each kind of bond's median. The formation energy is from the elements' crystals and molecules, whose runs had their own cutoff and k-meshes, with no correction. The electrons' responses are plain r²SCAN's. The spectrum is of independent electrons on a finer mesh, with the empty bands raised by HSE06's shift. Tauc's line is fitted where α is 30,000 to 200,000 per cm, and no gap is given where it ends well below the cells' lowest transitions. The index is at 633 nm, from ε∞ in a finite field, with that spectrum's dispersion.", "check_against_measurements": {"summary": "Against measurements on dense films and bulk glasses of oxides and oxynitrides, this method's mean error, and its root-mean-square error in a change, were: density 1% low and 5% (45 cases); Young's modulus 18% low and 21% (29 cases); index 1% high and 3% (34 cases); dielectric constant κ 3% low and 37% (76 cases); Tauc gap 13% low and 23% (31 cases, and 1 with no value). Over amorphous materials of all sorts, they were 1% high and 2% for 50 bond lengths, and 1% high and 13% for 53 coordination numbers. No formation energy or thermal conductivity was compared.", "properties": {"density": {"bar": "met", "least_change_taken_as_resolved": "12%"}, "Young's modulus": {"bar": "missed, with an error in a change of 21% (23% among films), against a bar of 11% and 64% for predicting no change", "least_change_taken_as_resolved": "26%"}, "refractive index": {"bar": "missed, with an error in a change of 4.1% among films, against a bar of 3.5% and 19% for predicting no change", "least_change_taken_as_resolved": "7%"}, "dielectric constant κ": {"bar": "missed, with an error in a change of 37% (45% among films), against a bar of 15% and 90% for predicting no change", "least_change_taken_as_resolved": "45%"}, "Tauc gap": {"bar": "missed, with an error in a change of 23%, against a bar of 9% and 39% for predicting no change", "least_change_taken_as_resolved": "26%"}, "mean bond length": {"bar": "missed, with an error in a change of 2.7% among films, against a bar of 2% and 22% for predicting no change", "least_change_taken_as_resolved": "4%"}, "mean coordination number": {"bar": "missed, with an error in a change of 13% (15% among films), against a bar of 10% and 69% for predicting no change", "least_change_taken_as_resolved": "17%"}}}, "atoms_in_the_cell": {"Al": 25, "La": 15, "O": 60}, "density_g_per_cm3": 4.619, "youngs_modulus_gpa": 108.102, "mean_coordination": 5.325, "mean_bond_length_angstrom": 2.139, "formation_energy_ev_per_atom": -3.461, "bulk_modulus_gpa": 83.806, "shear_modulus_gpa": 42.062, "failures": [], "structure_from_the_learned_potential": {"cubic_cell_side_angstrom": 10.985, "positions_angstrom": {"Al": [[5.732, 3.76, 8.045], [3.111, 2.746, 5.465], [4.446, 5.025, 5.304], [2.655, 9.873, 8.925], [10.961, 10.652, 2.117], [8.583, 6.891, 1.298], [4.874, 6.513, 7.6], [6.74, 4.403, 0.031], [5.082, 5.349, 2.071], [8.259, 10.609, 9.051], [2.1, 5.454, 1.83], [5.205, 10.876, 3.436], [7.881, 9.892, 1.9], [8.409, 5.581, 9.099], [7.34, 8.081, 6.878], [2.692, 7.908, 6.452], [10.505, 8.572, 10.679], [10.642, 2.896, 2.354], [2.176, 6.93, 9.469], [8.811, 6.143, 6.251], [10.926, 0.356, 9.982], [0.157, 2.057, 5.052], [6.005, 2.156, 5.43], [8.434, 1.806, 0.302], [3.622, 4.668, 10.13]], "La": [[2.753, 2.375, 2.043], [5.8, 7.848, 4.069], [2.159, 10.624, 4.989], [10.805, 7.7, 3.598], [5.321, 10.785, 7.359], [2.401, 2.139, 8.687], [7.91, 4.32, 3.806], [0.284, 4.238, 10.549], [8.799, 2.631, 7.534], [10.753, 8.529, 7.501], [2.976, 8.679, 1.648], [0.726, 4.933, 6.842], [8.384, 10.768, 5.073], [5.411, 0.774, 0.006], [5.677, 7.942, 10.579]], "O": [[9.765, 4.516, 8.811], [0.851, 4.158, 1.929], [4.825, 7.134, 1.878], [4.647, 1.061, 2.272], [7.386, 6.839, 5.553], [9.402, 2.993, 1.141], [6.345, 9.272, 6.002], [6.989, 4.547, 8.998], [7.634, 2.159, 4.865], [9.448, 9.97, 2.759], [1.728, 6.886, 2.705], [5.442, 5.537, 3.936], [0.417, 7.47, 9.667], [1.408, 8.503, 5.437], [8.716, 4.441, 6.15], [0.092, 10.176, 0.369], [2.777, 4.459, 5.756], [6.76, 10.037, 3.248], [3.189, 9.429, 7.246], [4.879, 9.68, 0.726], [3.502, 4.578, 2.384], [2.888, 8.523, 10.009], [2.861, 3.212, 10.979], [6.685, 4.509, 1.844], [8.18, 0.336, 7.438], [7.55, 8.326, 1.158], [1.862, 2.129, 4.395], [5.099, 5.12, 0.118], [5.374, 4.993, 6.856], [8.88, 8.921, 6.37], [10.415, 6.618, 5.768], [0.586, 1.956, 10.125], [7.729, 0.377, 1.005], [4.013, 9.582, 3.7], [10.18, 3.096, 4.003], [2.307, 5.883, 0.077], [4.386, 3.417, 9.022], [3.744, 0.211, 9.297], [6.596, 10.278, 9.444], [1.779, 4.507, 8.851], [4.728, 3.205, 4.874], [9.431, 9.348, 9.464], [3.213, 1.417, 6.582], [1.005, 10.541, 8.764], [5.384, 0.587, 5.042], [8.069, 5.861, 10.857], [4.1, 6.955, 5.992], [6.209, 2.314, 7.192], [10.168, 7.587, 1.069], [10.791, 0.342, 5.124], [8.589, 6.849, 7.899], [9.198, 0.984, 9.841], [6.061, 7.68, 8.113], [1.228, 9.732, 2.898], [3.892, 6.234, 9.036], [1.795, 7.032, 7.65], [0.427, 1.344, 2.133], [7.021, 2.661, 10.739], [0.155, 2.649, 6.716], [8.803, 6.308, 2.929]]}}, "structure_relaxed_by_dft": {"cubic_cell_side_angstrom": 11.016, "positions_angstrom": {"Al": [[5.766, 3.787, 8.058], [3.147, 2.747, 5.473], [4.482, 5.039, 5.332], [2.652, 9.902, 8.978], [10.987, 10.672, 2.113], [8.617, 6.908, 1.302], [4.888, 6.552, 7.636], [6.749, 4.419, 0.019], [5.088, 5.364, 2.08], [8.294, 10.648, 9.082], [2.1, 5.46, 1.838], [5.217, 10.899, 3.472], [7.895, 9.91, 1.913], [8.425, 5.611, 9.118], [7.375, 8.107, 6.893], [2.696, 7.947, 6.493], [10.525, 8.6, 10.703], [10.692, 2.89, 2.327], [2.167, 6.949, 9.517], [8.81, 6.135, 6.236], [10.971, 0.39, 10.019], [0.18, 2.088, 5.046], [6.05, 2.159, 5.453], [8.439, 1.805, 0.309], [3.626, 4.686, 10.146]], "La": [[2.784, 2.387, 2.041], [5.809, 7.868, 4.085], [2.138, 10.654, 4.998], [10.82, 7.71, 3.623], [5.337, 10.808, 7.388], [2.436, 2.157, 8.712], [7.984, 4.269, 3.754], [0.262, 4.278, 10.564], [8.849, 2.638, 7.524], [10.76, 8.532, 7.537], [2.978, 8.686, 1.674], [0.775, 4.971, 6.872], [8.412, 10.799, 5.082], [5.415, 0.76, 0.019], [5.686, 7.928, 10.635]], "O": [[9.788, 4.547, 8.814], [0.85, 4.166, 1.909], [4.813, 7.144, 1.882], [4.637, 1.031, 2.293], [7.399, 6.883, 5.556], [9.412, 2.992, 1.154], [6.382, 9.315, 6.032], [7.009, 4.565, 9.043], [7.678, 2.131, 4.868], [9.469, 9.997, 2.766], [1.71, 6.887, 2.72], [5.437, 5.562, 3.942], [0.393, 7.46, 9.706], [1.393, 8.536, 5.489], [8.645, 4.435, 6.133], [0.077, 10.216, 0.36], [2.807, 4.46, 5.78], [6.769, 10.059, 3.259], [3.206, 9.451, 7.307], [4.886, 9.685, 0.718], [3.507, 4.586, 2.387], [2.851, 8.55, 10.078], [2.933, 3.182, 11.001], [6.695, 4.543, 1.838], [8.265, 0.336, 7.462], [7.556, 8.329, 1.193], [1.889, 2.139, 4.4], [5.108, 5.149, 0.11], [5.402, 5.036, 6.885], [8.928, 8.929, 6.349], [10.435, 6.576, 5.767], [0.581, 2.002, 10.111], [7.738, 0.371, 1.018], [4.013, 9.611, 3.735], [10.229, 3.104, 3.977], [2.317, 5.883, 0.089], [4.393, 3.465, 9.007], [3.736, 0.221, 9.351], [6.611, 10.363, 9.449], [1.817, 4.559, 8.912], [4.773, 3.22, 4.909], [9.421, 9.344, 9.493], [3.225, 1.417, 6.597], [0.995, 10.564, 8.806], [5.417, 0.594, 5.068], [8.097, 5.89, 10.883], [4.101, 6.985, 6.026], [6.26, 2.334, 7.214], [10.19, 7.636, 1.081], [10.822, 0.376, 5.126], [8.608, 6.856, 7.888], [9.228, 0.976, 9.896], [6.095, 7.707, 8.143], [1.222, 9.754, 2.901], [3.901, 6.281, 9.075], [1.796, 7.073, 7.695], [0.443, 1.335, 2.114], [7.024, 2.666, 10.784], [0.165, 2.707, 6.701], [8.853, 6.3, 2.927]]}}, "run_times": ["melt and quench on the learned potential PET-MAD-S 1.6 (with VASP's single points, to correct its pressure), 6 runs (100 atoms): 4,019 to 7,472 s each on 4 vCPUs (AMD EPYC, Intel Xeon).", "r²SCAN+rVV10 relaxation in VASP, 6 runs (100 atoms): 420 to 933 s each on 16 vCPUs (AMD EPYC, Intel Xeon).", "r²SCAN response to a field in VASP, 4 runs (100 atoms): 1,491 to 2,165 s each on 16 vCPUs (AMD EPYC, Intel Xeon).", "r²SCAN+rVV10 force constants in VASP, 4 runs (100 atoms): 587 to 1,131 s each on 16 vCPUs (AMD EPYC, Intel Xeon).", "r²SCAN+rVV10 elastic constants in VASP, 6 runs (100 atoms): 1,031 to 2,334 s each on 16 vCPUs (AMD EPYC, Intel Xeon).", "HSE06 levels in VASP, 4 runs (100 atoms): 151 to 404 s each on 16 vCPUs (AMD EPYC, Intel Xeon).", "r²SCAN optical spectrum in VASP, 4 runs (100 atoms): 725 to 1,107 s each on 16 vCPUs (AMD EPYC)."]}